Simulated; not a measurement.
{"formula": "CeNiP", "space_group": "P6_3/mmc", "property": "electric field gradients and quadrupole couplings", "method": {"name": "r²SCAN", "program": "our DFT code", "known_error": "In our tests on 74 crystals, none a known magnet or with a U, 83 quadrupole couplings lay typically 10% from the measured ones, but small ones can be far off, and in four salts with nearly degenerate d orbitals Fe's Mössbauer splittings were mostly 1.6 to 3 times too large."}, "notes": ["The gradients are for atoms at rest. Vzz is the tensor's principal value of largest size. A coupling is the size of eQVzz/h, for the isotope's tabulated quadrupole moment Q (Stone, IAEA, INDC(NDS)-0833, 2021). A site's number counts its element's sites in the structure's order.", "Spin–orbit coupling is left out, which can move the gradients at and beside Ce. In our tests it moved some heavy elements' by next to nothing, and Bi's in Bi₂Se₃ by over half.", "The gradient at Ni is less sure than the known error says. In our repeats of gradients over 0.3 × 10²¹ V/m² that passed our other checks, our DFT code's and VASP's sizes differed by over a quarter at 17 of 48 sites of Ni and 12 of 44 of Ir, against 4% of all others.", "The gradients are those of the magnetic state, whose order, uneven filling of the orbitals or slight distortion can give a site a gradient or an asymmetry that the structure's symmetry forbids. Where it makes a site's atoms differ, the largest is given. An NQR line leaves out the hyperfine field of that order, which would split it.", "The remaining notes are on the crystal's structure and ground state.", "r²SCAN leaves the 4f electron of trivalent Ce at the Fermi level, which can make an insulator a metal. A partly filled 4f shell has several states in r²SCAN, and a calculation can end in one that is up to 0.1 eV per atom above the lowest.", "r²SCAN can give a metal moments that are too large, or that the real one lacks, and can choose the wrong order."], "caution": "Some of these results are doubtful; see the notes after them.", "structure": {"cell": {"a": 3.944, "c": 16.009}, "sites": [["Ce", "2a", 0, 0, 0], ["Ce", "2b", 0, 0, 0.25], ["Ni", "4f", "1/3", "2/3", 0.1248], ["P", "4f", "1/3", "2/3", 0.6261]], "relaxed_in": "r²SCAN", "starting_structure": "a calculated one from the Materials Project"}, "values": {"sites": {"Ce1": {"Vzz_1e21_V_per_m2": null}, "Ce2": {"Vzz_1e21_V_per_m2": null}, "Ni": {"Vzz_1e21_V_per_m2": 7.08, "asymmetry": 0.0, "Vzz_axis": "along c", "isotope": "61Ni", "quadrupole_coupling_size_MHz": 27.7, "highest_NQR_line_MHz": 13.9}, "P": {"Vzz_1e21_V_per_m2": -1.37, "asymmetry": 0.0}}}, "ground_state": {"method": "r²SCAN", "program": "our DFT code", "energy_above_hull_meV_per_atom": 7, "magnetic_order": "ferromagnetic"}, "notes_on_the_results": {"notes": ["In 10²¹ V/m², Vzz comes out as +1.34 (asymmetry 0.00) at Ce1 and +4.24 (asymmetry 0.00) at Ce2. That isn't given as a value, since the f shell may be partly filled, and this calculation can't be relied on for which of its orbitals are filled.", "By Löwdin's projections, Ni's d orbitals hold 8.86 electrons, and dxy + dx²−y² − (dxz + dyz)/2 − dz² is −0.05, with z along the axis of Vzz. These counts move charge from anions to cations, so they compare only between sites with like neighbours, and to about 0.03 electron. A positive imbalance makes Vzz more positive, but uneven p orbitals, which aren't counted, often outweigh it.", "At P, a coarser mesh of k-points may change the gradient by up to a quarter, or by 0.04 × 10²¹ V/m² where it is small.", "The remaining notes are on the crystal's structure and ground state.", "The crystal lies 7 meV per atom above another structure of this formula, in space group P6_3/mmc too but with its atoms arranged differently."]}, "run_times": {"this_property": ["Our DFT code, r²SCAN single point with electric field gradients, 2 runs (12 atoms, spin-polarised): 57 s (507 k-points) and 1.7 min (1,024 k-points) on 16 vCPUs (AMD EPYC).", "Our DFT code, r²SCAN single point (12 atoms, 507 k-points, spin-polarised): 51 s on 16 vCPUs (AMD EPYC).", "Together these used 56 vCPU-minutes."]}}